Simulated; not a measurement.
{"formula": "BaPdIn4", "space_group": "Pmma", "property": "Bader charges", "method": {"name": "r²SCAN, with Bader's analysis of the density", "program": "our DFT code", "known_error": "In our tests on over 100 crystals, our DFT code's and VASP's mean charges of an element differed by 0.01 e in the median, and by about 0.3 e at most, in perchlorates, where our DFT code's match a calculation with all the electrons."}, "notes": ["Sites are numbered by element in the order of the structure's list, and are given only where an element's atoms differ by 0.05 e or more.", "A Bader charge is not an oxidation state: in a salt it's usually smaller, and in an alloy it also counts how the atoms share the space.", "Our own script averages the atoms' charges, and gives any maximum of the density on a bond between two like atoms of a non-metal or metalloid to those atoms.", "Electrons between the atoms, as in an electride, count as an atom's unless the density has a maximum there."], "caution": "The crystal's structure or ground state is in some doubt; see the notes after the results.", "structure": {"cell": {"a": 8.628, "b": 4.449, "c": 8.313}, "sites": [["Ba", "2e", 0.25, 0, 0.4014], ["Pd", "2e", 0.25, 0, 0.8189], ["In", "2a", 0, 0, 0], ["In", "2f", 0.25, 0.5, 0.0627], ["In", "4j", 0.0659, 0.5, 0.7154]], "relaxed_in": "r²SCAN", "starting_structure": "a calculated one from the Alexandria database"}, "values": {"mean_charges_e": {"Ba": 1.21, "Pd": -0.92, "In": -0.07}, "charges_of_unlike_sites_e": {"In1": 0.18, "In2": -0.14, "In3": -0.17}, "mean_basin_volumes_Å3": {"Ba": 29.3, "Pd": 22.4, "In": 27.0}}, "ground_state": {"method": "r²SCAN", "program": "our DFT code", "energy_above_hull_meV_per_atom": 45, "magnetic_order": "none"}, "notes_on_the_results": {"notes": ["The remaining notes are on the crystal's structure and ground state.", "Another structure of this formula, one built by analogy with a form of SrPdIn₄, in space group Cmcm, lies 17 meV per atom below the crystal."]}, "run_times": {"this_property": ["Our DFT code, r²SCAN single point with Bader charges (12 atoms, 270 k-points): 20 s on 16 vCPUs (Intel Xeon)."]}}